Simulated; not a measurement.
{"title": "A matched pair for the selective deposition of Si: SiH₃Cl, with no inhibitor, on bare Si and on dried SiO₂", "precursor": "SiH₃Cl [chlorosilane]", "series": ["Selective deposition: each precursor, with no inhibitor, on two surfaces. The first is bare Si(100), with buckled dimers (p(2×2)), and the second is dried amorphous SiO₂, with strained, exposed Si and 1.4 free OH per nm²", "Selective deposition: SiH₃Cl [chlorosilane], with no inhibitor, on two surfaces. The first is bare Si(100), with buckled dimers (p(2×2)), and the second is each member in turn"], "method": "Plane-wave PAW DFT, on periodic slabs. Learned potentials quenched any glass and proposed the poses and paths, and r²SCAN+rVV10 refined the lowest, so it gives the structures, bond lengths and charges. The other functionals' energies are single points on those structures, with hybrids only where the slab has a gap. A lower pose or path may exist, and only a few sorts of first reaction were searched.", "known_errors": "Such calculations failed our test of whether they predict a measured selectivity. A kinetic rule, which we fixed beforehand, turned their energies into a call of growth on one surface, on the other, or with no selectivity. It was right for 22 of 50 published cases (44%), where always saying “no selectivity” is right for 25. Of the 25 selective cases it got 6 and had 3 backwards, and it called 9 of the other 25 selective. Where all the functionals agreed it was right for 19 of 38. On 24 further cases it got 11, as does that same guess. This tests the slabs, the energies and that rule together, and says nothing of any one energy's accuracy. The simpler comparisons of rates that are given here weren't tested themselves, and neither they nor the methods' agreement should be read as a forecast of whether or where a film grows. Each surface is one small, ideal patch, which is taken to stay as it is. A rate is that of the most reactive site that was found, however scarce, so a face with few such sites can seem as reactive as one with many. Steps, grain boundaries, dirt, later reactions, the precursor's decomposition in the gas and the growth of nuclei are left out, so a ratio of first steps' rates isn't a film's selectivity. This method's transition states missed our check against measurements: r²SCAN+rVV10 put 18 of 19, mostly of small molecules on silicon and metals, lower against the gas than experiments do, and was off by 0.38 eV on average (76% of their mean size, or 3.7 decades in a rate at 250 °C), and rev-vdW-DF2 by 0.30 eV (59%). A second check judged r²SCAN+rVV10's mean errors by pass marks that we fixed beforehand. Its measurements are mostly of small molecules, and its desorptions mostly of weakly bound ones, near 200 K. The 55 free-energy barriers to desorption from metals were 22% off, mostly too high, which passes, but is no better than guessing one value for all (rev-vdW-DF2 was 30% off, mostly too low, and misses). Without Au and Ag r²SCAN+rVV10's error is 32%, which would miss. The 31 on bare oxides and graphite were 18% off, which passes (rev-vdW-DF2 was 29% off, and misses). The 20 prefactors of desorption were 1.5 decades off, mostly too high, which only just passes, but is no better than guessing one value for all. The 16 free-energy barriers to a first reaction on metals were 26% off, mostly too low, which misses (rev-vdW-DF2 was 26% off, mostly too low, and misses). The 14 free-energy barriers to a layer's decomposition on metals were 51% off, mostly too high, which misses, and is no better than guessing one value for all (rev-vdW-DF2 was 50% off, and misses). The worst was four times too high, in a perfect layer that left its fragments no free site, and 3 more layers gave no value. The 10 chances that a precursor reacts at a collision were 4.2 decades off, too high in 8, which misses, and is no better than guessing one value for all (rev-vdW-DF2 was 4.0 decades off, too high in 8, and misses). About half of those references are our estimates from the dose that saturates a face, whereas the calculation is for its best site. The 12 chances that H₂ or CH₄ reacts at a collision with a metal were 1.6 decades off, too high in 12, which passes (rev-vdW-DF2 was 1.0 decades off, too high in 10, and passes). The 43 full layers' densities were 27% off, which misses. On metals the outcome was right for 42 of 43 molecules that react on heating, and 18 of 27 that leave whole, which misses. Another 5 of its slowest cases hadn't ended. No rate was checked for a precursor of Mo, Ru or Hf, on a native oxide, or for any precursor on a layer. The dried SiO₂ slab isn't in its lowest form. The values here count from the slab as it was prepared, unless they say otherwise. ", "definitions": "Energies are electronic ones, in eV, with no zero-point term. A binding energy, a top and a reaction energy count from the surface and the molecule apart, and are negative where they lie lower. A reaction's top is its highest saddle, or what stands in for one, and its products may lie higher still. Its barrier is that top above the whole molecule's bound state, as it's given. No barrier was searched between that state and the gas or a path's start, so the desorption barrier is taken as the binding's size. A reaction's values are those of the site where its path was followed, and its product may lie lower at another. A table of the fastest reaction's rates takes each method's own fastest at each temperature. A star marks what is bound to the surface, and ·H a molecule or ligand that has taken up a hydrogen.", "rates": {"about": "Rates are by transition-state theory, from each named method's energies on r²SCAN+rVV10's structures, with a value for each temperature. The spread is the range of the methods' logarithms. rev-vdW-DF2 and optB88-vdW are close kin, so their agreement shows little. Gases are ideal, with their translation, rigid rotation, symmetry number and spin. Calculated vibrations are r²SCAN+rVV10's harmonic ones, of the whole molecule and of the surface's light atoms that it engages. A small imaginary one counts as real, and any under 50 cm⁻¹ is raised to that. Estimated vibrations come from a rule of ours, which turns a gas's rigid motions into soft vibrations and is fitted to calculated ones, so their prefactors are only typical ones. On 919 calculated states, most of them outside that fit, it misses the free energy's thermal part by 12% on average (about 13-fold in a rate at 280 °C), and by far more with bulky ligands, so it's shifted to match a like calculated state where there is one. Every site is taken to cover 0.2 nm², to match the calculated one, to ignore its neighbours and to trap each molecule that strikes it while it's empty. Desorption follows from that by detailed balance. “At once” marks a constant over kT/h, about 10¹³ s⁻¹, where this theory fails and no spread is given. A reaction's rate is how fast an unreacted site is converted for good, if that were its only reaction. A product can fall back until its by-product leaves, or until a further step uses it up, which is assumed to take a second. Only the time that a site spends unreacted is counted, so a rate can exceed that step's. The rate includes the wait for a molecule, so it can't exceed the collisions, and methods that all reach that limit may still differ on the barrier. Tunnelling, other conformers and a weakly bound molecule's free gliding are left out, so the spread isn't the whole error. These are single steps on an ideal face, and not rates of growth.", "celsius": [400, 500, 600], "pressures_Pa": {"precursor": 10}}, "surfaces": {"bare Si": {"is": "bare Si(100), with buckled dimers (p(2×2))", "note": "The p(2×2) buckling stands in for the real face's closely related c(4×2).", "slab's_band_edges_from_the_vacuum_eV": {"r²SCAN+rVV10": {"highest_filled": -5.35, "lowest_empty": -4.9}, "HSE06-D3(BJ)": {"highest_filled": -5.51, "lowest_empty": -4.7}}}, "dried SiO₂": {"is": "dried amorphous SiO₂, with strained, exposed Si and 1.4 free OH per nm²", "note": "This is one patch of 1.5 nm² of one glass, whose sites differ from each other and from other patches'. It has strained small rings, and hollows about 5 Å deep. Its two silanols are a vicinal pair, with no hydrogen bond. One top Si is strongly flattened, and may be unusually reactive.", "slab's_band_edges_from_the_vacuum_eV": {"r²SCAN+rVV10": {"highest_filled": -8.0, "lowest_empty": -2.2}, "HSE06-D3(BJ)": {"highest_filled": -8.93, "lowest_empty": -2.02}}}}, "precursor_on_the_clean_surfaces": {"bare Si": {"cell": "1.18 nm², 72 atoms before the gas, 2×2 k-points and 510 eV", "doubts": ["Scissions were searched for within a row of dimers. One across the trough between two rows is given only if a pose fell that way, and its top might be lower, as one molecule's was by 0.25 eV."], "whole_molecule": {"held_by": "1 bond between its Cl and the face's Si", "shortest_distances_Å": {"its Cl to the face's Si": 2.62}, "binding_energy_eV": {"r²SCAN+rVV10": -0.48, "rev-vdW-DF2": -0.47, "optB88-vdW": -0.54, "HSE06-D3(BJ)": -0.62, "spread": "0.15 eV (31%)"}, "vibrations": "calculated", "desorption": {"log10_prefactor_per_second_at_500_C": 14.8, "log10_rate_constant_per_second": {"r²SCAN+rVV10": [12.5, 12.8, 13.0], "rev-vdW-DF2": [12.5, 12.8, 13.1], "optB88-vdW": [12.0, 12.4, 12.6], "HSE06-D3(BJ)": [11.4, 11.9, 12.2], "spread": [1.1, 0.9, 0.9]}}}, "fastest_reaction_by_r²SCAN+rVV10_at_500_C": {"equation": "SiH₃Cl → SiH₃* + Cl* (one of its paths)", "sort": "scission of its Si–Cl bond", "lengths_at_its_top_Å": {"Si–Cl, parting": 2.23, "Si–Si, forming": 2.92, "Cl–Si, forming": 2.32}, "barrier_eV": {"r²SCAN+rVV10": 0.16, "rev-vdW-DF2": 0.21, "optB88-vdW": 0.24, "HSE06-D3(BJ)": 0.17, "spread": "0.08 eV (50%)"}, "top_eV": {"r²SCAN+rVV10": -0.32, "rev-vdW-DF2": -0.27, "optB88-vdW": -0.3, "HSE06-D3(BJ)": -0.45, "spread": "0.18 eV (56%)"}, "vibrations": "calculated and estimated", "log10_prefactor_per_second_at_500_C": 11.8}, "log10_rate_of_the_fastest_reaction_per_site_per_second": {"r²SCAN+rVV10": [2.6, 2.3, 1.8], "rev-vdW-DF2": [2.2, 1.9, 0.8], "optB88-vdW": [2.5, 2.2, 1.3], "HSE06-D3(BJ)": [3.5, 3.1, 2.4], "spread": [1.3, 1.2, 1.6]}, "other_reactions": [{"equation": "SiH₃Cl → SiH₃* + Cl* (one of its paths)", "r²SCAN+rVV10": {"top_eV": -0.32}}]}, "dried SiO₂": {"cell": "1.45 nm², 95 atoms before the gas, 1×1 k-points and 540 eV", "whole_molecule": {"held_by": "no bond or hydrogen bond, going by distances", "shortest_distances_Å": {"its Si to the face's O": 2.85}, "bader_charge_of_the_bound_molecule_e": 0.02, "binding_energy_eV": {"r²SCAN+rVV10": -0.49, "rev-vdW-DF2": -0.43, "optB88-vdW": -0.56, "HSE06-D3(BJ)": -0.55, "ωB97M-V": -0.54, "spread": "0.13 eV (27%)"}, "vibrations": "calculated", "desorption": {"log10_rate_constant_per_second": {"r²SCAN+rVV10": [12.9, "at once", "at once"], "rev-vdW-DF2": ["at once", "at once", "at once"], "optB88-vdW": [12.4, 12.8, 13.1], "HSE06-D3(BJ)": [12.5, 12.8, 13.1], "ωB97M-V": [12.6, 12.9, 13.2]}}}, "fastest_reaction_by_r²SCAN+rVV10_at_500_C": {"equation": "SiH₃Cl → SiH₃* + Cl*", "sort": "a reaction in which the face's Si–O bond parts", "lengths_at_its_top_Å": {"Si–O, parting": 1.91, "Cl–Si, forming": 2.27, "Si–O, forming": 2.05}, "bader_charge_of_the_gas's_atoms_at_its_end_e": 0.09, "barrier_eV": {"r²SCAN+rVV10": 0.63, "rev-vdW-DF2": 0.6, "optB88-vdW": 0.64, "HSE06-D3(BJ)": 0.61, "ωB97M-V": 0.69, "spread": "0.09 eV (14%)"}, "top_eV": {"r²SCAN+rVV10": 0.14, "rev-vdW-DF2": 0.18, "optB88-vdW": 0.09, "HSE06-D3(BJ)": 0.06, "ωB97M-V": 0.15, "spread": "0.12 eV (86%)"}, "vibrations": "calculated", "log10_prefactor_per_second_at_500_C": 11.9}, "log10_rate_of_the_fastest_reaction_per_site_per_second": {"r²SCAN+rVV10": [-1.2, -1.0, -0.8], "rev-vdW-DF2": [-1.5, -1.2, -1.0], "optB88-vdW": [-0.8, -0.6, -0.4], "HSE06-D3(BJ)": [-0.6, -0.5, -0.3], "ωB97M-V": [-1.3, -1.0, -0.8], "spread": [0.9, 0.7, 0.7]}, "other_reactions": [{"equation": "SiH₃Cl → SiH₃* + Cl*, opening one of the face's Si–O bonds", "doubts": ["Some of these results are doubtful; see the notes after them."], "r²SCAN+rVV10": {"top_eV": -0.17}, "notes_on_the_results": {"doubts": ["At 500 °C its product mostly falls back.", "Its top has no imaginary vibration among the atoms that were moved, so it's very flat, or needs more of the face to move."]}}]}}, "comparison": {"about": "These are calculated steps on ideal slabs, and no forecast of whether or where a film grows, even where the methods agree. A rule that we built on such steps called 22 of 50 published cases of selective deposition rightly (44%), where always saying “no selectivity” gets 25. What follows comes from the same states as the rates above. The precursor's uptake is how often an empty site gains it for at least a second. Where the bound molecule stays that long, every collision is assumed to count, less any that a calculated saddle before that state turns back. Otherwise it's the collisions times the chance of its likeliest reaction that leaves its central atom there. It has a range where a product can fall back or carry that atom off, or where the whole molecule, if it ignored its neighbours, would fill most sites but leaves within a second, as the further step that uses that state up takes a second or no time. Where r²SCAN+rVV10 has a by-product leave within that second, its calculated exit is the further step, and gives no range.", "log10_of_the_precursor's_uptake_on_bare Si_over_that_on_dried SiO₂": {"r²SCAN+rVV10": ["1.5 to 3.8", "1.3 to 3.3", "0.7 to 2.5"], "rev-vdW-DF2": ["1.5 to 3.7", "1.2 to 3.0", "0.1 to 2.9"], "optB88-vdW": ["1.1 to 3.3", "0.9 to 2.8", "0.1 to 1.7"], "HSE06-D3(BJ)": ["2.0 to 4.1", "1.7 to 3.6", "1.0 to 2.7"], "spread": [0.9, 0.8, 1.2]}, "at_500_C": "By r²SCAN+rVV10, on bare Si the precursor is taken up by reacting (SiH₃Cl → SiH₃* + Cl* (one of its paths)), at about 10^2 s⁻¹. On dried SiO₂ the precursor is taken up by reacting (SiH₃Cl → SiH₃* + Cl*), at about 10^-1 s⁻¹, or at about 10^1 s⁻¹ if the product of another path (SiH₃Cl → SiH₃* + Cl*, opening one of the face's Si–O bonds), which can fall back, is used up at once. Its calculated uptake is at least tenfold faster on bare Si by r²SCAN+rVV10, rev-vdW-DF2 and HSE06-D3(BJ), but left undecided between the two by optB88-vdW."}, "run_times": {"about": "Measured hours of all the calculations that this pair draws on, most of which other records share. A card is a GPU.", "programs": ["dft", "PET-MAD-S 1.6.0", "simple-dftd3 1.7"], "r²SCAN+rVV10": {"core_hours": 80.02}, "rev-vdW-DF2": {"core_hours": 6.68}, "optB88-vdW": {"core_hours": 5.03}, "HSE06-D3(BJ)": {"core_hours": 26.07}, "ωB97M-V": {"core_hours": 23.18}, "searches, and other runs": {"core_hours": 72.44, "card_hours": 0.08}}}